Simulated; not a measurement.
{"series": "A metal's adatom takes a ligand from the terrace and desorbs (the metal and its face: Re on Re(0001); the atoms of that element that it already has: 4; its other ligands, which are O atoms: 0; the atoms of that element on the cell's terrace: 4)", "what_changes": "the element that it takes", "about": "These values are gathered from the members' own records, and the series may have further members that aren't given here. A pair of members is compared in the methods that have both. The methods disagree on it if two put it in opposite orders, each by more than any stated margin, and it's otherwise too close to tell if one is within that margin. Signs are counted likewise. A percentage is null where the mean size is within the margin. Agreement between methods doesn't show that they're right.", "quantities": [{"quantity": "the barrier to the ligand's uptake, from the lowest earlier minimum, in eV", "methods_and_checks": ["Plane-wave PAW DFT on slabs in the DFT code, with no zero-point terms. A learned potential proposed the structures, r²SCAN+rVV10 converged them, and any other method is a single point on those. This sort of step hasn't been checked against measurements. In a related check of 14 measured bonds of H, O, Cl and I atoms to metals, r²SCAN+rVV10 overbound by a mean 12% (28% in the four with a halogen), where RPBE erred by 5%. RPBE has no dispersion term, so can put a state that dispersion binds, as it does a large adsorbed molecule, far too high. The methods' agreement is therefore also counted without it. Each member's path starts from just one arrangement. So a difference of several tenths of an eV, or as much as a barrier itself, may only reflect the side from which the ligand comes, or a missed path."], "members": [{"member": "F", "note": "Its own record lists a doubt. It counts from a form of the surface 0.33 eV below the prepared one. Its path ends 0.54 eV above the lowest adsorbed product found.", "r²SCAN+rVV10": 1.13, "rev-vdW-DF2": 1.03, "RPBE": 1.08}, {"member": "Cl", "note": "Its own record lists a doubt. The barrier counts from before a move of 3.4 Å to the path's start, whose own saddle wasn't located. ", "r²SCAN+rVV10": 0.8, "rev-vdW-DF2": 0.64, "RPBE": 0.64}], "agreement": {"margin": 0.03, "all methods but RPBE": {"on_each_member's_sign": {"agree": 2, "disagree": 0}, "on_each_pair's_order": {"agree": 1, "disagree": 0}}, "all methods": {"on_each_member's_sign": {"agree": 2, "disagree": 0}, "on_each_pair's_order": {"agree": 1, "disagree": 0}}, "rev-vdW-DF2 against r²SCAN+rVV10": {"on_each_member's_sign": {"agree": 2, "disagree": 0}, "on_each_pair's_order": {"agree": 1, "disagree": 0}, "mean_difference": -0.13, "mean_absolute_difference_as_percent_of_the_mean_size": 13.5, "mean_absolute_difference_in_changes_between_members_as_percent_of_their_mean_size": 18.2}, "RPBE against r²SCAN+rVV10": {"on_each_member's_sign": {"agree": 2, "disagree": 0}, "on_each_pair's_order": {"agree": 1, "disagree": 0}, "mean_difference": -0.105, "mean_absolute_difference_as_percent_of_the_mean_size": 10.9, "mean_absolute_difference_in_changes_between_members_as_percent_of_their_mean_size": 33.3}}}, {"quantity": "the reaction energy of the ligand's uptake, to the lowest adsorbed product found, in eV", "methods_and_checks": ["Plane-wave PAW DFT on slabs in the DFT code, with no zero-point terms. A learned potential proposed the structures, r²SCAN+rVV10 converged them, and any other method is a single point on those. This sort of step hasn't been checked against measurements. In a related check of 14 measured bonds of H, O, Cl and I atoms to metals, r²SCAN+rVV10 overbound by a mean 12% (28% in the four with a halogen), where RPBE erred by 5%. RPBE has no dispersion term, so can put a state that dispersion binds, as it does a large adsorbed molecule, far too high. The methods' agreement is therefore also counted without it."], "members": [{"member": "F", "note": "Its own record lists a doubt. It counts from a form of the surface 0.33 eV below the prepared one.", "r²SCAN+rVV10": 0.49, "rev-vdW-DF2": 0.48, "RPBE": 0.53}, {"member": "Cl", "note": "Its own record lists a doubt.", "r²SCAN+rVV10": 0.58, "rev-vdW-DF2": 0.45, "RPBE": 0.46}], "agreement": {"margin": 0.03, "all methods but RPBE": {"on_each_member's_sign": {"agree": 2, "disagree": 0}, "on_each_pair's_order": {"agree": 0, "disagree": 0, "too_close_to_tell": 1}}, "all methods": {"on_each_member's_sign": {"agree": 2, "disagree": 0}, "on_each_pair's_order": {"agree": 0, "disagree": 1}}, "rev-vdW-DF2 against r²SCAN+rVV10": {"on_each_member's_sign": {"agree": 2, "disagree": 0}, "on_each_pair's_order": {"agree": 0, "disagree": 0, "too_close_to_tell": 1}, "mean_difference": -0.07, "mean_absolute_difference_as_percent_of_the_mean_size": 13.1, "mean_absolute_difference_in_changes_between_members_as_percent_of_their_mean_size": 133.3}, "RPBE against r²SCAN+rVV10": {"on_each_member's_sign": {"agree": 2, "disagree": 0}, "on_each_pair's_order": {"agree": 0, "disagree": 1}, "mean_difference": -0.04, "mean_absolute_difference_as_percent_of_the_mean_size": 15.0, "mean_absolute_difference_in_changes_between_members_as_percent_of_their_mean_size": 177.8}}}, {"quantity": "the desorption energy of the lowest adsorbed product found, in eV", "methods_and_checks": ["Plane-wave PAW DFT on slabs in the DFT code, with no zero-point terms. A learned potential proposed the structures, r²SCAN+rVV10 converged them, and any other method is a single point on those. This sort of step hasn't been checked against measurements. In a related check of 14 measured bonds of H, O, Cl and I atoms to metals, r²SCAN+rVV10 overbound by a mean 12% (28% in the four with a halogen), where RPBE erred by 5%. RPBE has no dispersion term, so can put a state that dispersion binds, as it does a large adsorbed molecule, far too high. The methods' agreement is therefore also counted without it."], "members": [{"member": "F", "note": "Its own record lists a doubt.", "r²SCAN+rVV10": 3.91, "rev-vdW-DF2": 3.37, "RPBE": 1.85}, {"member": "Cl", "note": "Its own record lists a doubt.", "r²SCAN+rVV10": 5.52, "rev-vdW-DF2": 5.12, "RPBE": 2.74}], "agreement": {"margin": 0.03, "all methods but RPBE": {"on_each_member's_sign": {"agree": 2, "disagree": 0}, "on_each_pair's_order": {"agree": 1, "disagree": 0}}, "all methods": {"on_each_member's_sign": {"agree": 2, "disagree": 0}, "on_each_pair's_order": {"agree": 1, "disagree": 0}}, "rev-vdW-DF2 against r²SCAN+rVV10": {"on_each_member's_sign": {"agree": 2, "disagree": 0}, "on_each_pair's_order": {"agree": 1, "disagree": 0}, "mean_difference": -0.47, "mean_absolute_difference_as_percent_of_the_mean_size": 10.0, "mean_absolute_difference_in_changes_between_members_as_percent_of_their_mean_size": 8.7}, "RPBE against r²SCAN+rVV10": {"on_each_member's_sign": {"agree": 2, "disagree": 0}, "on_each_pair's_order": {"agree": 1, "disagree": 0}, "mean_difference": -2.42, "mean_absolute_difference_as_percent_of_the_mean_size": 51.3, "mean_absolute_difference_in_changes_between_members_as_percent_of_their_mean_size": 44.7}}}, {"quantity": "the reaction energy, to the product in the gas, in eV", "methods_and_checks": ["Plane-wave PAW DFT on slabs in the DFT code, with no zero-point terms. A learned potential proposed the structures, r²SCAN+rVV10 converged them, and any other method is a single point on those. This sort of step hasn't been checked against measurements. In a related check of 14 measured bonds of H, O, Cl and I atoms to metals, r²SCAN+rVV10 overbound by a mean 12% (28% in the four with a halogen), where RPBE erred by 5%. RPBE has no dispersion term, so can put a state that dispersion binds, as it does a large adsorbed molecule, far too high. The methods' agreement is therefore also counted without it."], "members": [{"member": "F", "note": "Its own record lists a doubt. It counts from a form of the surface 0.33 eV below the prepared one.", "r²SCAN+rVV10": 4.4, "rev-vdW-DF2": 3.84, "RPBE": 2.38}, {"member": "Cl", "note": "Its own record lists a doubt.", "r²SCAN+rVV10": 6.09, "rev-vdW-DF2": 5.57, "RPBE": 3.19}], "agreement": {"margin": 0.03, "all methods but RPBE": {"on_each_member's_sign": {"agree": 2, "disagree": 0}, "on_each_pair's_order": {"agree": 1, "disagree": 0}}, "all methods": {"on_each_member's_sign": {"agree": 2, "disagree": 0}, "on_each_pair's_order": {"agree": 1, "disagree": 0}}, "rev-vdW-DF2 against r²SCAN+rVV10": {"on_each_member's_sign": {"agree": 2, "disagree": 0}, "on_each_pair's_order": {"agree": 1, "disagree": 0}, "mean_difference": -0.54, "mean_absolute_difference_as_percent_of_the_mean_size": 10.3, "mean_absolute_difference_in_changes_between_members_as_percent_of_their_mean_size": 2.4}, "RPBE against r²SCAN+rVV10": {"on_each_member's_sign": {"agree": 2, "disagree": 0}, "on_each_pair's_order": {"agree": 1, "disagree": 0}, "mean_difference": -2.46, "mean_absolute_difference_as_percent_of_the_mean_size": 46.9, "mean_absolute_difference_in_changes_between_members_as_percent_of_their_mean_size": 52.1}}}]}